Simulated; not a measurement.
{"formula": "HoNi4Au", "space_group": "F-43m", "property": "Bader charges", "method": {"name": "r²SCAN, with Bader's analysis of the density", "program": "our DFT code", "known_error": "In our tests on ten compounds of lanthanides with 4f in the core, our DFT code's charge on the lanthanide was 0.03 to 0.08 e higher than VASP's, and no other element's differed by more."}, "notes": ["A Bader charge is not an oxidation state: in a salt it's usually smaller, and in an alloy it also counts how the atoms share the space.", "Our own script averages the atoms' charges, and gives any maximum of the density on a bond between two like atoms of a non-metal or metalloid to those atoms.", "Electrons between the atoms, as in an electride, count as an atom's unless the density has a maximum there.", "The values leave out spin–orbit coupling.", "The remaining notes are on the crystal's structure and ground state.", "Ho is calculated as trivalent, with its 4f electrons held in the core, so their moment and levels are left out. Its PAW file is pslibrary's, regenerated with an added f projector that was set by agreement with VASP.", "The ground state's values with spin–orbit coupling are our DFT code's without it, plus the changes that VASP finds in r²SCAN, since our DFT code can't add it with our PAW files that hold 4f electrons in the core."], "caution": "The crystal's structure or ground state is in some doubt; see the notes after the results.", "values": {"mean_charges_e": {"Ho": 1.59, "Ni": -0.22, "Au": -0.7}, "mean_basin_volumes_Å3": {"Ho": 13.6, "Ni": 12.2, "Au": 19.6}}, "structure": {"cell": {"a": 6.894}, "sites": [["Ho", "4a", 0, 0, 0], ["Ni", "16e", 0.6241, 0.6241, 0.6241], ["Au", "4c", 0.25, 0.25, 0.25]], "relaxed_in": "r²SCAN", "starting_structure": "a calculated one from the Materials Project"}, "ground_state": {"method": "r²SCAN", "program": "our DFT code", "energy_above_hull_meV_per_atom": 16, "magnetic_order_without_4f_moments": "ferromagnetic"}, "notes_on_the_results": {"notes": ["The remaining notes are on the crystal's structure and ground state.", "DFT often gives a metal weak moments, outside its 4f shells, that the real one lacks, so this one's may not be real."]}, "run_times": {"this_property": ["Our DFT code, r²SCAN single point with Bader charges (6 atoms, 10×10×10 k-mesh, spin-polarised): 53 s on 4 vCPUs (AMD EPYC)."]}}